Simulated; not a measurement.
{"formula": "Rb3KTe2", "space_group": "P-4m2", "property": "effective masses", "method": {"name": "r²SCAN+rVV10 without spin–orbit coupling or phonons, as the bare bands' conductivity masses, averaged over each edge's carriers at 300 K", "program": "The DFT code and BoltzTraP2 26.3.1", "known_error": "We have no test on bands as narrow as its holes', whose masses depend strongly on the functional, and whose real carriers often hop as small polarons, while in our tests the electrons' masses of 12 semiconductors were 8% off HSE06's."}, "notes": ["A carrier's mass is the harmonic mean over directions.", "The distance to the next band is the least at one k-point, among the states within 0.1 eV of the edge.", "A density-of-states mass gives the effective density of states at 300 K, and can lie under the conductivity mass where a band isn't parabolic.", "Spin–orbit coupling on its heavy atoms can change the masses markedly.", "The remaining notes are on the crystal's structure and ground state.", "The gap in r²SCAN+rVV10 is typically 20 to 30% too narrow, by our tests.", "With spin–orbit coupling a gap in r²SCAN+rVV10 is usually too narrow, so it needn't be nearer the real one than the gap without."], "structure": {"cell": {"a": 5.936, "c": 8.392}, "sites": [["Rb", "1a", 0, 0, 0], ["Rb", "1b", 0.5, 0.5, 0], ["Rb", "1c", 0.5, 0.5, 0.5], ["K", "1d", 0, 0, 0.5], ["Te", "2g", 0, 0.5, 0.2558]], "relaxed_in": "r²SCAN+rVV10", "starting_structure": "a calculated one from the Open Quantum Materials Database"}, "values": {"electron_mass_mₑ": 0.32, "electron_density_of_states_mass_mₑ": 0.31, "effective_density_of_conduction_states_at_300_K_per_cm3": 4.4e+18, "conduction_bottom_at": "Γ", "distance_to_the_next_conduction_band_eV": 0.73, "hole_mass_mₑ": 11, "hole_masses_by_direction_mₑ": {"in the ab plane": 14, "along c": 7.0}, "hole_density_of_states_mass_mₑ": 8.2, "effective_density_of_valence_states_at_300_K_per_cm3": 5.9e+20, "valence_top_at": "M", "distance_to_the_next_valence_band_eV": 0.0}, "ground_state": {"method": "r²SCAN+rVV10", "program": "dft", "energy_above_hull_meV_per_atom": 23, "magnetic_order": "none"}, "run_times": {"this_property": ["r²SCAN+rVV10 single point with band energies, 2 runs (6 atoms, 36 k-points): 11 s (bands at 5 k-points) and 17 s (bands at 30 k-points) on 4 vCPUs (Intel Xeon).", "r²SCAN+rVV10 single point with band energies, 4 runs (6 atoms, 36 k-points): from 8 s (bands at 200 k-points) to 31 s (bands at 320 k-points) on 16 vCPUs (Intel Xeon), summing to 71 s.", "BoltzTraP2, band interpolation and Boltzmann transport (6 atoms, 6 bands, 334 irreducible k-points): 23 s on 4 vCPUs (AMD EPYC).", "Together these used 22 vCPU-minutes."]}}